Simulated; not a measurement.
{"property": "adsorption energy beyond DFT", "adsorbate": "H2O", "adsorbate_name": "water", "adsorbate_formula": "H2O", "surface": "bare Ta(110)", "series": ["Adsorption of the hydrides of C, N, O and F on bare Ta(110), changing the element", "Adsorption of water and the alcohols, ROH, on bare Ta(110), changing the group R", "Adsorption of OHx on bare Ta(110), changing the number of H", "Adsorption of oxidants on bare Ta(110), changing the oxidant", "Adsorption of H2O on the close-packed faces of bare metals, changing the metal"], "definition": "The energy of the slab with one adsorbate, less those of the relaxed clean slab and the free adsorbate, so that a negative one means binding. It has no zero-point, thermal or spin–orbit term.", "slab": "The slab was cut from the bulk crystal, with 4 atomic layers. The lowest 2 are held at the bulk's places. Its cell has 64 Ta, and one adsorbate on one side, which is 0.81 per nm².", "structures": "A value beyond DFT is from single points on r²SCAN+rVV10's lattice and structures, and not at its own minimum. The structure with the adsorbate is the lowest found in which it stays whole, from poses that learned potentials proposed. Its O is bonded to 2 Ta of the surface.", "methods": {"RPA": "Exact exchange and the RPA's correlation on PBEsol's orbitals, with PAW, cutoffs of 570 eV for the orbitals and 200 eV for the response, and the DFT code's own corrections for that cutoff and for the mesh. It takes the whole slab, without spin, in a cell 22 Å high, with a shifted 2×2 mesh, and the free adsorbate in a box. The slab has Fermi–Dirac smearing of 0.1 eV.", "the functionals": "Plane-wave PAW DFT, with a dipole correction and Gaussian smearing of 0.2 eV, extrapolated to none. r²SCAN+rVV10 relaxed the slabs at a cutoff of 570 eV with a shifted 3×3 mesh. rev-vdW-DF2, vdW-DF2 and RPBE each relaxed the lowest structure and its references again, with no search of its own (so a looser form may be lower in it) and with the slab scaled to its own lattice, at 510 eV (570 for vdW-DF2). The free adsorbate is in a box, at Γ with 0.01 eV of smearing. The DFT code's cutoffs are the middle of a smooth edge, and its single points have its search for lower electronic states. The slab's runs have no spin."}, "known_errors": {"beyond DFT": "This sort of face and adsorbate is unchecked against measurements. Against 16 measured energies of NH₃ and small organic molecules on Cu, Ag, Au and Pt, RPA erred by 0.12 eV (18%) on average, and missed our marks for changes between like cases; r²SCAN+rVV10 erred by 0.22 eV (31%) in the same cases. In tests of convergence alone, a finer mesh or a higher response cutoff moved the RPA by 0.01 eV (1%) on average.", "the functionals": "Against 16 measured energies of NH₃ and small organic molecules on Cu, Ag, Au and Pt, r²SCAN+rVV10 failed our check. It missed them by 0.22 eV on average (31% of their mean), always binding too strongly, and changes between like cases by 0.22 eV (42%). The other methods' errors in the energies were 11% in rev-vdW-DF2, 34% in vdW-DF2 and 55% in RPBE (4 cases). Against the RPA on its own structures, on Cu, Ru, Mo and TiN, r²SCAN+rVV10 bound molecules more strongly by 0.42 eV on average (44%, in 38 cases), and atoms and radicals by 0.45 eV (12%, in 17). rev-vdW-DF2 did so by 21% and 13%. In 70 random cases, two searches that were at least as thorough as this one differed by over 0.05 eV in five (by up to 1.2 eV, or about 50%), and in a sixth only one of them found a minimum with the molecule whole. So a lower structure is missed in a few per cent or more. In 25 cases, 1.3 to 2 times the area moved the energy by 0.02 eV on average (1%), and 0.19 at most. On ten metallic faces two more held layers moved CO's and O's energies by 0.06 eV on average (2%), and by 0.13 at most."}, "notes": ["In r²SCAN+rVV10 the search also met a lower product of a reaction, so the whole adsorbate is at best metastable."], "adsorption_energy_eV": {"RPA": -0.57, "r²SCAN+rVV10": -0.88, "rev-vdW-DF2": -0.69, "vdW-DF2": -0.47, "RPBE": -0.27}, "agreement": "All the methods agree on the sign.", "structure": {"about": "In Å, from the slab's nearest atom, with z along the outward normal.", "cell_ang": [[11.41, 0.0, 0.0], [-3.803, 10.757, 0.0], [0.0, 0.0, 24.0]], "adsorbate": ["O -0.48 1.38 1.91", "H 0.30 1.56 2.46", "H -1.26 1.20 2.47"], "nearest_atoms_of_the_slab": ["Ta 0.00 0.00 0.00", "Ta -0.98 2.77 0.00", "Ta 1.98 2.74 -0.10", "Ta -2.95 0.04 -0.10", "Ta 2.83 0.03 -0.05", "Ta -3.81 2.74 -0.05", "Ta 0.94 1.38 -2.27", "Ta -1.91 1.39 -2.27", "Ta -1.90 -2.64 -0.05", "Ta 0.92 5.41 -0.05"]}, "run_times": ["the RPA on PBEsol's orbitals, in the DFT code, 2 runs (64 to 67 atoms): 235 to 254 s each on one H200.", "the RPA on PBEsol's orbitals, for the free adsorbate, in the DFT code (3 atoms): 14 s on one H200."]}